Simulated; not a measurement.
{"material": "amorphous Sn₆₀In₄₀ oxide", "family": "amorphous oxide semiconductors", "design": {"base": "Sn", "second": "In", "second_percent": 40, "third": null, "third_percent": 0, "fourth": null, "fourth_percent": 0}, "nominal_atomic_percent": {"In": 14.29, "O": 64.29, "Sn": 21.43}, "method": "One cell of this glass, which learned potentials quenched from the melt and DFT then relaxed. One cell's values scatter about the glass's. Springs kept the hot anions from pairing. So fast a quench leaves more disorder than a real glass has, and the composition may really crystallise or unmix. VASP then calculated the cells in r²SCAN+rVV10 at one k-point, without spin. A cell counts as relaxed if no force is over 0.15 eV/Å. A learned potential proposes how the ions follow a strain or a field, and directions in which it slides are pinned. That can leave one cell's modulus a fifth too high. The moduli are Voigt's averages, an upper bound. Neighbours are counted within 1.32 times the cation's usual distance to its three nearest anions, and their means are over the cations. The mean bond length averages each kind of bond's median. The formation energy is from the elements' crystals and molecules, whose runs had their own cutoff and k-meshes, with no correction. The electrons' responses are plain r²SCAN's. ε∞ is from our DFT code, by perturbation theory on a 3×3×3 mesh, with the cells as VASP had relaxed them. The ions' part of κ is VASP's, with Born charges from a finite field at one k-point. The spectrum is VASP's, of independent electrons on a 3×3×3 mesh, with the empty bands raised by HSE06's shift. Tauc's line is fitted where α is 30,000 to 200,000 per cm, and no gap is given where it ends well below the cells' lowest transitions. The index is at 633 nm, from our DFT code's ε∞, with that spectrum's dispersion.", "check_against_measurements": {"summary": "Against measurements on dense films and bulk glasses of oxides and oxynitrides, this method's mean error, and its root-mean-square error in a change, were: density 1% low and 5% (45 cases); Young's modulus 18% low and 21% (29 cases); index 1% high and 3% (34 cases); dielectric constant κ 3% low and 37% (76 cases); Tauc gap 13% low and 23% (31 cases, and 1 with no value). Over amorphous materials of all sorts, they were 1% high and 2% for 50 bond lengths, and 1% high and 13% for 53 coordination numbers. No formation energy or thermal conductivity was compared. Those cases had ε∞ from VASP's finite field at one k-point, so the index and κ with our DFT code's ε∞ haven't been compared with measurements.", "properties": {"density": {"bar": "met", "least_change_taken_as_resolved": "12%"}, "Young's modulus": {"bar": "missed, with an error in a change of 21% (23% among films), against a bar of 11% and 64% for predicting no change", "least_change_taken_as_resolved": "26%"}, "refractive index": {"bar": "missed, with an error in a change of 4.1% among films, against a bar of 3.5% and 19% for predicting no change", "least_change_taken_as_resolved": "7%"}, "dielectric constant κ": {"bar": "missed, with an error in a change of 37% (45% among films), against a bar of 15% and 90% for predicting no change", "least_change_taken_as_resolved": "57%"}, "mean bond length": {"bar": "missed, with an error in a change of 2.7% among films, against a bar of 2% and 22% for predicting no change", "least_change_taken_as_resolved": "4%"}, "mean coordination number": {"bar": "missed, with an error in a change of 13% (15% among films), against a bar of 10% and 69% for predicting no change", "least_change_taken_as_resolved": "17%"}}}, "atoms_in_the_cell": {"In": 14, "O": 63, "Sn": 21}, "density_g_per_cm3": 6.621, "youngs_modulus_gpa": 113.132, "mean_coordination": 5.857, "mean_bond_length_angstrom": 2.108, "formation_energy_ev_per_atom": -1.763, "static_dielectric_constant": 15.075, "refractive_index": 2.147, "tauc_gap_ev": 2.219, "bulk_modulus_gpa": 118.0, "shear_modulus_gpa": 42.207, "electronic_dielectric_constant": 4.342, "hse06_gap_between_levels_at_gamma_ev": 2.101, "failures": [], "structure_from_the_learned_potential": {"cubic_cell_side_angstrom": 10.882, "positions_angstrom": {"In": [[1.323, 5.604, 6.725], [4.528, 9.939, 10.576], [10.617, 5.933, 9.947], [4.312, 9.81, 3.269], [1.267, 8.387, 4.774], [1.878, 3.277, 10.006], [4.512, 6.021, 7.812], [3.95, 6.298, 0.039], [4.969, 3.677, 2.262], [2.143, 1.083, 7.586], [9.433, 5.587, 4.785], [7.347, 0.649, 9.066], [6.446, 3.804, 4.882], [7.464, 10.293, 1.005]], "O": [[3.087, 10.71, 1.113], [3.462, 5.465, 1.948], [2.326, 9.193, 3.193], [4.178, 3.703, 4.227], [2.621, 8.452, 6.527], [0.228, 10.483, 1.622], [8.811, 5.916, 0.494], [8.089, 6.987, 3.441], [3.548, 9.912, 8.711], [0.768, 4.318, 8.328], [3.494, 8.264, 0.598], [3.281, 5.677, 6.164], [9.197, 4.323, 9.185], [1.068, 9.553, 10.24], [1.669, 3.509, 2.929], [8.809, 9.358, 7.072], [2.461, 2.71, 6.116], [1.17, 4.916, 0.189], [5.878, 4.749, 6.694], [6.842, 5.715, 9.381], [8.892, 0.184, 10.483], [0.808, 10.259, 7.77], [6.031, 3.893, 0.536], [8.449, 8.436, 0.994], [5.986, 6.758, 0.805], [3.043, 7.013, 9.077], [10.337, 8.606, 3.352], [0.255, 10.251, 5.085], [5.757, 5.419, 3.491], [5.776, 0.868, 10.536], [0.635, 7.282, 1.14], [8.439, 6.158, 6.635], [5.982, 9.297, 2.145], [0.478, 1.778, 9.073], [10.368, 5.554, 2.852], [0.146, 1.754, 6.412], [8.346, 4.023, 4.073], [3.522, 0.21, 6.253], [0.142, 4.36, 5.53], [1.908, 6.379, 3.925], [6.553, 9.261, 10.147], [3.661, 2.78, 0.849], [9.125, 7.406, 9.282], [3.316, 2.056, 9.073], [4.08, 4.629, 9.545], [5.781, 1.958, 5.699], [1.966, 1.177, 3.945], [6.187, 10.705, 7.543], [5.534, 9.83, 5.069], [6.538, 2.52, 3.076], [8.919, 2.921, 0.921], [0.526, 7.12, 8.264], [4.617, 7.67, 3.845], [8.389, 0.401, 2.526], [10.277, 1.844, 3.527], [8.568, 3.462, 6.674], [6.852, 2.961, 9.111], [1.093, 1.889, 0.62], [4.312, 1.062, 3.153], [5.489, 7.791, 7.462], [8.664, 0.386, 5.131], [10.788, 7.077, 5.775], [8.985, 1.156, 7.921]], "Sn": [[9.565, 7.62, 7.351], [10.052, 10.846, 6.668], [8.497, 2.48, 2.786], [10.866, 0.446, 10.61], [4.968, 2.776, 10.033], [1.381, 5.368, 2.185], [2.494, 1.565, 2.026], [7.86, 4.186, 10.752], [6.263, 7.307, 2.743], [10.092, 10.629, 3.41], [6.835, 0.279, 5.732], [10.12, 2.935, 7.826], [1.737, 9.06, 1.263], [7.525, 4.697, 7.774], [0.865, 2.709, 4.682], [9.602, 7.245, 2.081], [1.927, 8.658, 8.508], [3.816, 5.829, 4.206], [3.84, 1.778, 4.994], [7.444, 7.429, 10.385], [4.537, 9.41, 6.907]]}}, "structure_relaxed_by_dft": {"cubic_cell_side_angstrom": 10.861, "positions_angstrom": {"In": [[1.328, 5.603, 6.714], [4.511, 9.928, 10.552], [10.599, 5.931, 9.936], [4.301, 9.792, 3.276], [1.27, 8.368, 4.761], [1.892, 3.284, 9.971], [4.513, 6.001, 7.815], [3.943, 6.283, 0.049], [4.962, 3.651, 2.268], [2.15, 1.061, 7.574], [9.416, 5.582, 4.778], [7.339, 0.646, 9.054], [6.461, 3.793, 4.884], [7.435, 10.277, 1.007]], "O": [[3.068, 10.703, 1.092], [3.458, 5.458, 1.956], [2.324, 9.171, 3.178], [4.164, 3.696, 4.23], [2.622, 8.419, 6.514], [0.241, 10.486, 1.622], [8.789, 5.898, 0.498], [8.078, 6.991, 3.453], [3.538, 9.896, 8.684], [0.766, 4.314, 8.311], [3.488, 8.251, 0.593], [3.287, 5.659, 6.165], [9.18, 4.316, 9.16], [1.058, 9.543, 10.214], [1.664, 3.507, 2.927], [8.777, 9.344, 7.04], [2.461, 2.701, 6.12], [1.176, 4.912, 0.187], [5.861, 4.743, 6.681], [6.802, 5.713, 9.361], [8.879, 0.173, 10.459], [0.8, 10.222, 7.746], [6.024, 3.884, 0.544], [8.426, 8.422, 0.985], [5.972, 6.746, 0.815], [3.029, 6.989, 9.062], [10.318, 8.595, 3.332], [0.265, 10.23, 5.074], [5.761, 5.401, 3.488], [5.772, 0.872, 10.536], [0.629, 7.273, 1.126], [8.418, 6.146, 6.635], [5.974, 9.274, 2.159], [0.478, 1.77, 9.042], [10.35, 5.546, 2.842], [0.14, 1.751, 6.385], [8.343, 4.026, 4.032], [3.517, 0.193, 6.221], [0.137, 4.353, 5.536], [1.899, 6.358, 3.934], [6.527, 9.249, 10.121], [3.651, 2.776, 0.845], [9.09, 7.404, 9.261], [3.324, 2.028, 9.055], [4.057, 4.605, 9.535], [5.774, 1.956, 5.702], [1.957, 1.17, 3.934], [6.176, 10.682, 7.538], [5.552, 9.795, 5.057], [6.532, 2.494, 3.08], [8.897, 2.894, 0.897], [0.515, 7.11, 8.254], [4.6, 7.653, 3.869], [8.381, 0.397, 2.514], [10.264, 1.847, 3.511], [8.539, 3.457, 6.637], [6.836, 2.957, 9.086], [1.078, 1.913, 0.61], [4.305, 1.06, 3.143], [5.49, 7.773, 7.468], [8.653, 0.382, 5.111], [10.754, 7.073, 5.761], [8.964, 1.161, 7.898]], "Sn": [[9.538, 7.612, 7.336], [10.036, 10.825, 6.651], [8.486, 2.469, 2.77], [10.845, 0.455, 10.586], [4.961, 2.763, 10.019], [1.381, 5.361, 2.181], [2.475, 1.566, 2.014], [7.843, 4.179, 10.728], [6.246, 7.29, 2.758], [10.083, 10.615, 3.401], [6.83, 0.278, 5.731], [10.102, 2.935, 7.789], [1.73, 9.046, 1.253], [7.505, 4.683, 7.762], [0.866, 2.71, 4.676], [9.579, 7.234, 2.072], [1.922, 8.635, 8.492], [3.813, 5.809, 4.209], [3.836, 1.777, 4.985], [7.413, 7.422, 10.361], [4.534, 9.379, 6.886]]}}, "run_times": ["melt and quench on the learned potential PET-MAD-S 1.6, 6 runs (98 atoms): 6,487 to 17,999 s each on 4 vCPUs (AMD EPYC).", "r²SCAN response to a field in our DFT code, 4 runs (98 atoms): 29 to 35 s each on one H100."]}